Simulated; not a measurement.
{"formula": "AuSO4", "space_group": "C2/c", "property": "relaxed structure and formation energy", "method": {"name": "r²SCAN", "program": "our DFT code", "known_error": "On oxides and halides in our tests, it missed measured formation enthalpies by 0.07 eV per atom and volumes by 1% on average. Its competing phases and elements may have used any of our builds. Put on one zero, their energies agreed within 0.13 meV per atom in nine of ten, but about one magnetic run in fifty ended in another state."}, "notes": ["The values with spin–orbit coupling rest on a further run, with no atom moved and the spins started along c. All the others leave it out.", "The hull is built from a list of measured and predicted phases of these elements, in the same method. Most of those were relaxed by a learned potential and then loosely by DFT, which in a few left the potential's cell as it was.", "In our tests the cohesive energies of 22 transition metals missed by 0.4 eV per atom on average, and a compound carries its elements' errors in proportion.", "A label such as O1 counts that element's sites, in the structure's order.", "The formation energy is relative to fcc Au, orthorhombic S₈ and O₂ molecules.", "r²SCAN can choose the wrong magnetic order, or give one to a crystal that really has none."], "caution": "Some of these results are doubtful; see the notes after them.", "values": {"formation_energy_eV_per_atom": -0.856, "energy_above_hull_meV_per_atom": 68, "cohesive_energy_eV_per_atom": 3.81, "band_gap_eV": 1.07, "gap_is_direct": false, "least_direct_gap_eV": 1.12, "density_g_per_cm3": 5.65, "volume_Å3_per_atom": 14.36, "magnetic_order": "antiferromagnetic", "kind_of_order_is_decided_in_this_method": true, "net_moment_μB_per_formula_unit": 0.0, "formation_energy_with_spin_orbit_eV_per_atom": -0.855, "band_gap_with_spin_orbit_eV": 1.03, "dimensions_of_bonding": 3, "is_polar": false, "nearest_neighbours_Å": {"S–O": 1.48, "Au–O": 2.13}, "neighbours": {"Au": "4 O (2 at 2.13 and 2 at 2.19 Å) [AuO₄ square, angles 85 to 95°]", "S": "4 O (2 at 1.48 and 2 at 1.49 Å)", "O1": "1 S at 1.48 Å and 1 Au at 2.19 Å (S–O–Au 119°)", "O2": "1 S at 1.49 Å and 1 Au at 2.13 Å (S–O–Au 125°)"}, "lowest_mixture_of_other_formulas": [{"formula": "Au2O(SO4)", "space_group": "C2/m", "share_of_atoms": 0.667, "formation_energy_eV_per_atom": -0.656, "structure_is_by_analogy": true}, {"formula": "SO3", "space_group": "P2_1/c", "share_of_atoms": 0.333, "formation_energy_eV_per_atom": -1.117, "structure_is_from": "the Materials Project"}], "energy_above_that_mixture_meV_per_atom": -46}, "measured": ["Measured on AuSO4 (Pbca): volume 14.71 Å³/atom (diffraction)."], "structure": {"cell": {"a": 8.063, "b": 5.197, "c": 8.284, "beta": 96.78}, "sites": [["Au", "4c", 0.25, 0.25, 0], ["S", "4e", 0, 0.0833, 0.25], ["O", "8f", 0.013, 0.2443, 0.104], ["O", "8f", 0.1534, 0.0779, 0.7755]], "relaxed_in": "r²SCAN", "before_relaxation": {"source": "a calculated one from the Alexandria database", "space_group": "C2/c", "cell": {"a": 8.113, "b": 5.642, "c": 8.347, "beta": 97.64}, "sites": [["Au", "4c", 0.25, 0.25, 0], ["S", "4e", 0, 0.0801, 0.25], ["O", "8f", 0.0146, 0.23, 0.1045], ["O", "8f", 0.1547, 0.068, 0.7791]]}}, "repeats": [{"of": "relaxation and ground state", "report": ["VASP relaxed AuSO₄ again in r²SCAN, from our DFT code's structure but with its own starting spins, with VASP's own PAW files and energies of the elements. Our DFT code's values are in brackets.", "It has space group C2/c, with a = 8.067 Å (8.063 Å), b = 5.180 Å (5.197 Å), c = 8.276 Å (8.284 Å), β = 97.00° (96.78°), and no atom shifted by more than 0.008 Å within the cell.", "Formation energy: −0.853 eV per atom (−0.856).", "Volume: 14.30 Å³ per atom (14.36).", "Gap: 0.57 eV (1.07).", "Net moment: 1.00 μB per formula unit (0.00).", "Largest site moment: 0.53 μB (0.53).", "Magnetism: undecided, since the lowest states are too close to rank with confidence. One has opposed spins and no net moment, and the results here are for another, which is ferromagnetic, with a net moment of 1.00 μB per formula unit (μ₀M = 0.136 T). The moments within atomic spheres, whose radii are about 0.4 of each atom's shortest bond and so grow with it, are Au 0.53, O1 0.09, O2 0.07 μB.", "No state is clearly lower than this one, of those found from nine collinear starts. On the structure relaxed from parallel spins, rougher runs with fewer k-points give the states these energies in meV per Au, by the share of Au–Au pairs that are opposed: all at 4.79 Å and all at 4.88 Å, −7.9; none at 4.79 Å and all at 4.88 Å, −3.9; none at 4.79 Å and half at 4.88 Å, −3.1; all at 4.79 Å and none at 4.88 Å, −2.4; parallel, 0. With each relaxed and with the full k-points, the best other state lies 2.8 meV per Au lower. That is within these runs' error, and here parallel spins are shown. The gap depends on the order: in r²SCAN and on the same k-points, the other state, with opposed spins and no net moment, has a gap that is 0.47 eV wider. The list leaves out further states, from −2.1 up."], "run_times": {"this_calculation": ["The learned potential PET-OMat, finite-difference Hessian to precondition DFT's relaxation, 2 runs: 7 s (12 atoms) and 9 s (24 atoms) on 4 vCPUs (AMD EPYC)."]}}], "notes_on_the_results": {"notes": ["DFT reaches this structure both by itself and after a learned potential has taken the relaxation's first steps. No distortion of lower symmetry was looked for, except any that an order of spins or orbitals brings, so the crystal may be unstable against one.", "Through its 4 O, Au shares corners with 4 S. Through its 4 O, S shares corners with 4 Au.", "The crystal lies 68 meV per atom above another structure of this formula, a measured one (COD 1510264) in space group Pbca. That structure has a formation energy of −0.924 eV per atom and 15.3 Å³ per atom, and is listed with 48 atoms in its primitive cell. On its own mesh of k-points, that structure's gap is 2.1 eV in r²SCAN.", "The band gap is indirect, from the zone-boundary point k = (0.5, 0.5, 0) to a point near k = (0.36, 0, −0.47). The least direct gap lies at the zone-boundary point k = (0.5, 0.5, 0). Here k is in the reciprocal axes of the conventional cell.", "Without a U, the gap in r²SCAN of a compound with moments on an open d shell can be several times too narrow."]}, "run_times": {"relaxation_and_ground_state": ["The learned potential PET-MAD, first guess at the structure, which DFT may not use (12 atoms): 14 s on 4 vCPUs (Intel Xeon).", "Our DFT code, r²SCAN single point, 5 runs (12 atoms): from 13 s (108 k-points, light settings) to 32 s (120 k-points, spin-polarised, light settings) on 4 vCPUs (Intel Xeon), summing to 1.7 min.", "Our DFT code, r²SCAN single point, 17 runs (spin-polarised): from 4 s (12 atoms, 144 k-points, light settings) to 39 s (12 atoms, 256 k-points) on 16 vCPUs, summing to 3.7 min.", "Our DFT code, r²SCAN relaxation, 6 runs (12 atoms, spin-polarised): from 4 s (64 k-points, 2 steps) to 40 s (256 k-points, 7 steps) on 16 vCPUs, summing to 2.1 min.", "Our DFT code, r²SCAN single point with band energies, 3 runs (12 atoms, 256 k-points, spin-polarised): from 12 s (bands at 89 k-points) to 36 s (bands at 185 k-points) on 16 vCPUs, summing to 69 s.", "Our DFT code, r²SCAN single point with band energies (12 atoms, 32 k-points, bands at 19 k-points, spin-polarised): 25 s on 4 vCPUs (Intel Xeon).", "Our DFT code, r²SCAN+SOC single point with band energies (12 atoms, 32 k-points, bands at 19 k-points): 6 s on 16 vCPUs (AMD EPYC).", "Together these used 2.0 vCPU-hours."]}}